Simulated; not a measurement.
{"formula": "Ba2CaAlGe2", "space_group": "Ibam", "property": "relaxed structure and formation energy", "method": {"name": "r²SCAN", "program": "dft", "known_error": "On alloys and other crystals with few anions or none in our tests, it missed measured formation enthalpies by 0.05 eV per atom and volumes by 1.5% on average. Its competing phases and elements may have used any of our builds. Put on one zero, their energies agreed within 0.13 meV per atom in nine of ten, but about one magnetic run in fifty ended in another state."}, "notes": ["A learned potential took the relaxation's first steps, and DFT finished it. No distortion of lower symmetry was looked for, except any that an order of spins or orbitals brings, so the crystal may be unstable against one.", "The hull is built from a list of measured and predicted phases of these elements, in the same method. Most of those were relaxed by a learned potential and then loosely by DFT, which in a few left the potential's cell as it was.", "The states at the Fermi level are averaged over about 0.1 eV.", "The formation energy is relative to bcc Ba, fcc Ca, fcc Al and diamond Ge.", "Our list of phases has no other structure of this formula, so none was compared."], "caution": "Some of these results are doubtful; see the notes after them.", "structure": {"cell": {"a": 7.064, "b": 15.051, "c": 6.871}, "sites": [["Ba", "8j", 0.2168, 0.3228, 0], ["Ca", "4a", 0, 0, 0.25], ["Al", "4b", 0.5, 0, 0.25], ["Ge", "8j", 0.2152, 0.5918, 0]], "relaxed_in": "r²SCAN", "before_relaxation": {"source": "a calculated one from the Alexandria database", "space_group": "Ibam", "cell": {"a": 7.145, "b": 15.075, "c": 6.914}, "sites": [["Ba", "8j", 0.2134, 0.3238, 0], ["Ca", "4a", 0, 0, 0.25], ["Al", "4b", 0.5, 0, 0.25], ["Ge", "8j", 0.2175, 0.593, 0]]}}, "values": {"formation_energy_eV_per_atom": -0.579, "energy_above_hull_meV_per_atom": 69, "cohesive_energy_eV_per_atom": 3.5, "band_gap_eV": 0.0, "states_at_fermi_level_per_eV_per_atom": 0.47, "unenhanced_sommerfeld_coefficient_mJ_per_K2_per_mol_of_atoms": 1.11, "density_g_per_cm3": 4.43, "volume_Å3_per_atom": 30.44, "magnetic_order": "ferromagnetic", "kind_of_order_is_decided_in_this_method": false, "net_moment_μB_per_formula_unit": 0.85, "dimensions_of_bonding": 3, "is_polar": false, "nearest_neighbours_Å": {"Al–Ge": 2.68, "Ca–Ge": 2.98, "Ba–Ge": 3.31}, "neighbours": {"Ba": "6 Ge at 3.31 to 4.21 Å, 2 Al at 3.52 Å, 2 Ca at 3.75 Å and 4 Ba (2 at 4.10 and 2 at 4.16 Å)", "Ca": "4 Ge at 2.98 Å, 2 Ca at 3.44 Å, 2 Al at 3.53 Å and 4 Ba at 3.75 Å", "Al": "4 Ge at 2.68 Å, 2 Al at 3.44 Å, 4 Ba at 3.52 Å and 2 Ca at 3.53 Å", "Ge": "2 Al at 2.68 Å (80° apart), 2 Ca at 2.98 Å, 6 Ba at 3.31 to 4.21 Å and 1 Ge at 4.11 Å"}, "lowest_mixture_of_other_formulas": [{"formula": "Ba3Al2Ge2", "space_group": "Immm", "share_of_atoms": 0.583, "formation_energy_eV_per_atom": -0.586, "structure_is_from": "the Materials Project"}, {"formula": "BaCaGe", "space_group": "P4/nmm", "share_of_atoms": 0.25, "formation_energy_eV_per_atom": -0.72, "structure_is_by_analogy": true}, {"formula": "CaGe", "space_group": "Cmcm", "share_of_atoms": 0.167, "formation_energy_eV_per_atom": -0.757, "structure_is_from": "the Materials Project"}], "energy_above_that_mixture_meV_per_atom": 69}, "notes_on_the_results": {"notes": ["The magnetic order is undecided, since a rougher run with opposed spins, which are slight within the atomic spheres, ended near or below parallel spins and wasn't followed up. DFT often gives a metal weak moments that the real one lacks, so this one's may not be real."]}, "run_times": {"relaxation_and_ground_state": ["The learned potential PET-MAD, first guess at the structure, which DFT may not use (12 atoms): 11 s on 4 vCPUs (Intel Xeon).", "r²SCAN single point, 2 runs (12 atoms): 12 s (128 k-points, light settings) and 18 s (32 k-points, spin-polarised) on 4 vCPUs (AMD EPYC).", "r²SCAN single point, 9 runs: from 9 s to 26 s (both of those: 12 atoms, 128 k-points, spin-polarised, light settings) on 16 vCPUs (AMD EPYC), summing to 2.4 min.", "r²SCAN relaxation, 2 runs (12 atoms, 120 k-points, 5 steps): 12 s and 20 s (spin-polarised) on 16 vCPUs (AMD EPYC).", "r²SCAN single point with band energies (12 atoms, 245 k-points, bands at 115 k-points, spin-polarised): 38 s on 16 vCPUs (AMD EPYC).", "Together these used 59 vCPU-minutes."]}}